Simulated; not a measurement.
{"formula": "C12H10CoN2O6", "space_group": "C2/c", "property": "refractive index and optical absorption", "method": {"name": "r²SCAN+rVV10 by independent particles, moved to HSE06's gap, without excitons, local fields, phonons or spin–orbit coupling", "program": "dft", "known_error": "We have no test on magnets, and in our tests on 54 other crystals with direct gaps over 1.2 eV, it missed the refractive index measured below the gap by 3% on average."}, "notes": ["In a magnet one shift for all transitions is crude, and those within an ion's own shell, which colour many such crystals, are missing. Local fields would lower the index and the absorption most for light polarised perpendicular to its chains.", "The onsets share the error of HSE06's gap. In our tests on 44 magnetic insulators of 3d metals, HSE06 missed the measured gap, mostly an edge of absorption, by 0.7 eV on average, and was usually too wide.", "The remaining notes are on the crystal's structure and ground state.", "Without a U, the gap in r²SCAN+rVV10 of a compound with moments on an open d shell can be several times too narrow.", "r²SCAN+rVV10 can choose the wrong magnetic order, or give one to a crystal that really has none."], "values": {"refractive_index_at_long_wavelengths": 1.83, "electronic_permittivity": 3.35, "refractive_index_at_589_nm": 1.89, "refractive_index_at_589_nm_by_polarisation": {"at 27° from a": 1.61, "along b": 2.01, "at 36° from c": 2.01}, "birefringence_at_long_wavelengths": 0.354, "birefringence_at_589_nm": 0.402, "abbe_number": 18, "onset_of_direct_absorption_at_1_per_μm_eV": 3.32, "onset_above_band_gap_eV": 0.02, "onset_of_direct_absorption_at_10_per_μm_eV": 3.37, "direct_absorption_at_589_nm_per_μm": 0, "efficiency_of_an_ideal_solar_cell_0.5_μm_thick_by_direct_absorption_percent": 1.9}, "structure": {"cell": {"a": 11.088, "b": 7.823, "c": 12.848, "beta": 99.31}, "sites": [["N", "8f", 0.0654, 0.0896, 0.3428], ["H", "8f", 0.1262, 0.2962, 0.0268], ["H", "8f", 0.1509, 0.2392, 0.4635], ["H", "8f", 0.1872, 0.4354, 0.2022], ["H", "8f", 0.2133, 0.0112, 0.084], ["H", "8f", 0.2492, 0.2654, 0.2602], ["Co", "4e", 0, 0.2943, 0.25], ["C", "8f", 0.0229, 0.3748, 0.6476], ["C", "8f", 0.0285, 0.0667, 0.8061], ["C", "8f", 0.0437, 0.2084, 0.874], ["C", "8f", 0.1127, 0.1879, 0.9738], ["C", "8f", 0.1277, 0.1087, 0.4399], ["C", "8f", 0.1585, 0.0288, 0.0069], ["O", "8f", 0.0391, 0.4891, 0.3631], ["O", "8f", 0.1374, 0.3654, 0.6712], ["O", "8f", 0.1776, 0.3117, 0.2142]], "relaxed_in": "r²SCAN+rVV10", "starting_structure": "a measured one from the Crystallography Open Database"}, "ground_state": {"method": "r²SCAN+rVV10", "program": "dft", "energy_above_hull_meV_per_atom": 179, "magnetic_order": "antiferromagnetic"}, "notes_on_the_results": {"notes": ["Every transition is moved up by 1.64 eV, which makes the least direct gap 3.32 eV, as in HSE06. That is also its band gap, to within 0.02 eV.", "The transition across r²SCAN+rVV10's least direct gap is weak: its Kane energy 2|p|²/m is 0.09 eV, as a mean over polarisations. That is summed over the 2 transitions within about 0.03 eV of the lowest. The first transition at that point whose mean Kane energy is 1 eV or more lies 1.60 eV higher. But absorption is strong just above that gap, so the transition across the least direct gap doesn't describe the edge.", "Some polarisation reaches 1 per μm at 3.32 eV, and at 4.18 eV all of them do, a spread of 0.85 eV. The first polarisation lies along b and the last at 25° from a, 89° apart. In between, the strongest absorption falls back to 0.36 per μm, at 3.68 eV.", "Up to 10 eV, the mean ε₂, smoothed by 0.1 eV, has 8 peaks, of which the lowest in energy and the most prominent are 0.90 at 3.4 eV, 4.0 at 4.9 eV, 2.7 at 5.7 eV and 2.8 at 6.8 eV."]}, "run_times": {"this_property": ["HSE06 single point with band energies (124 atoms, 4 k-points, bands at 7 k-points, spin-polarised): 2.4 min on 32 vCPUs (AMD EPYC).", "r²SCAN+rVV10 single point with independent-particle optics (124 atoms, 50 k-points, 541 bands, k·p interpolation between the k-points, spin-polarised): 9.1 min on 16 vCPUs (AMD EPYC).", "r²SCAN+rVV10 single point with independent-particle optics (124 atoms, 50 k-points, 1 k-point for the optics, 176 empty bands, spin-polarised): 9.7 min on 16 vCPUs (AMD EPYC).", "Together these used 6.3 vCPU-hours."]}}